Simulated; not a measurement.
{"formula": "Sc4Co", "space_group": "I4_1/amd", "property": "relaxed structure and formation energy", "method": {"name": "r²SCAN", "program": "dft", "known_error": "On alloys and other crystals with few anions or none in our tests, it missed measured formation enthalpies by 0.05 eV per atom and volumes by 1.5% on average. Its competing phases and elements may have used any of our builds. Put on one zero, their energies agreed within 0.13 meV per atom in nine of ten, but about one magnetic run in fifty ended in another state."}, "notes": ["A learned potential took the relaxation's first steps, and DFT finished it. No distortion of lower symmetry was looked for, except any that an order of spins or orbitals brings, so the crystal may be unstable against one.", "The hull is built from a list of measured and predicted phases of these elements, in the same method. Most of those were relaxed by a learned potential and then loosely by DFT, which in a few left the potential's cell as it was.", "In our tests the cohesive energies of 22 transition metals missed by 0.4 eV per atom on average, and a compound carries its elements' errors in proportion.", "The states at the Fermi level are averaged over about 0.1 eV.", "The formation energy is relative to hcp Sc (ferromagnetic in r²SCAN, unlike the real metal; the moments lower that metal by about 40 meV per Sc atom) and ferromagnetic fcc Co (lower in r²SCAN than its usual form).", "r²SCAN puts the magnetic metals Cr, Fe and Co too low in energy beside many of their compounds, so one that has been made can seem unstable, most of all where that element is among its competing phases. In our tests, the formation energies of CoSb, Co₂P, Zr₂Co, HfCo₂, FeGe, FeSi and Cr₃Si lay about 0.1 to 0.2 eV per atom above measured ones, but those of Pt's alloys with Cr or Fe (CrPt₃, FePt, FePt₃ and Fe₃Pt) lay about as far below."], "caution": "Some of these results are doubtful; see the notes after them.", "structure": {"origin_choice": 2, "cell": {"a": 7.677, "c": 7.505}, "sites": [["Sc", "16h", 0, 0.0497, 0.207], ["Co", "4a", 0, 0.75, 0.125]], "relaxed_in": "r²SCAN", "before_relaxation": {"source": "a calculated one from the Alexandria database", "space_group": "I4_1/amd", "origin_choice": 2, "cell": {"a": 7.699, "c": 7.457}, "sites": [["Sc", "16h", 0, 0.051, 0.2081], ["Co", "4a", 0, 0.75, 0.125]]}}, "values": {"formation_energy_eV_per_atom": -0.059, "energy_above_hull_meV_per_atom": 59, "cohesive_energy_eV_per_atom": 4.23, "band_gap_eV": 0.0, "states_at_fermi_level_per_eV_per_atom": 1.02, "unenhanced_sommerfeld_coefficient_mJ_per_K2_per_mol_of_atoms": 2.39, "density_g_per_cm3": 3.59, "volume_Å3_per_atom": 22.11, "magnetic_order": "ferromagnetic", "kind_of_order_is_decided_in_this_method": false, "net_moment_μB_per_formula_unit": 0.87, "dimensions_of_bonding": 3, "is_polar": false, "nearest_neighbours_Å": {"Sc–Co": 2.38}, "neighbours": {"Sc": "2 Co at 2.38 and 2.93 Å and 10 Sc at 3.08 to 3.48 Å", "Co": "8 Sc (4 at 2.38 and 4 at 2.93 Å)"}, "lowest_mixture_of_other_formulas": [{"formula": "Sc", "share_of_atoms": 0.6}, {"formula": "ScCo", "space_group": "Pm-3m", "share_of_atoms": 0.4, "formation_energy_eV_per_atom": -0.295, "structure_is_from": "the Materials Project"}], "energy_above_that_mixture_meV_per_atom": 59}, "notes_on_the_results": {"notes": ["Another structure of this formula, one from Alexandria in space group I4/m, lies 44 meV per atom below the crystal. That structure has a formation energy of −0.103 eV per atom and 21.3 Å³ per atom, and is listed with 5 atoms in its primitive cell. On its own mesh of k-points, that structure's gap is zero in r²SCAN.", "The magnetic order is undecided, since a rougher run with opposed spins, which are slight within the atomic spheres, ended near or below parallel spins and wasn't followed up. DFT often gives a metal weak moments that the real one lacks, so this one's may not be real."]}, "run_times": {"relaxation_and_ground_state": ["The learned potential PET-OMat, first guess at the structure, which DFT may not use (10 atoms): 8 s on 4 vCPUs (Intel Xeon).", "r²SCAN single point, 9 runs (10 atoms): from 17 s (192 k-points, light settings) to 62 s (192 k-points, spin-polarised, light settings) on 4 vCPUs (Intel Xeon), summing to 5.5 min.", "r²SCAN single point, 2 runs (10 atoms, spin-polarised): 10 s (8×8×8 k-mesh) and 33 s (192 k-points, light settings) on 16 vCPUs.", "r²SCAN relaxation, 2 runs (10 atoms): 9 s (8×8×8 k-mesh, 4 steps) and 17 s (192 k-points, spin-polarised, 5 steps) on 16 vCPUs (AMD EPYC).", "r²SCAN single point with band energies (10 atoms, 8×8×8 k-mesh, bands at 94 k-points, spin-polarised): 49 s on 16 vCPUs (Intel Xeon).", "Together these used 54 vCPU-minutes."]}}